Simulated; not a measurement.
{"formula": "Y2Ti2O7", "space_group": "Fd-3m", "property": "barrier to an ion's migration", "of": {"ion": "O", "charge": -2, "mechanism": "vacancy", "path": "the easiest"}, "method": {"name": "HSE06 in a supercell, on paths from nudged elastic bands in the learned potential PET-MAD", "program": "The DFT code, with UPET 0.3.1 and ASE 3.30 for the paths", "known_error": "In our tests on 21 barriers of charged defects in insulators, nearly all of them vacancies, HSE06 missed the measured one by 0.16 eV on average and was too low in 17, where r²SCAN missed by 0.13 eV."}, "notes": ["The barrier is the least energy, above the lowest form of one isolated vacancy, at which the hops that were found join into an endless path. The energy to make the vacancy, its binding to other defects, and zero-point motion are left out.", "The supercell has 88 atoms and repeats every 10.1 Å, with the crystal's lattice held. The vacancy is made by removing O²⁻, against a uniform background charge, so no polaron goes with it. The lattice is r²SCAN's, and HSE06's own could give another barrier. The potential has no notion of charge, so its own energies may be those of another charge.", "The potential's own values, the hops' lengths and the size corrections come from structures that the learned potential PET-MAD relaxed and DFT didn't. The potential was trained on r²SCAN, and has no notion of charge.", "Each energy has its own size correction, for the strain between the defect and its periodic copies, which the potential finds in a cell of 176 atoms. By a sum over point charges, the charge's interaction with its copies makes the barrier too high by about 1.0 eV divided by the static permittivity, which wasn't calculated.", "HSE06 samples the supercell's whole zone with one special k-point.", "An element's sites are numbered in the order in which the structure lists them.", "Fixed settings of the search for hops, unless a run says otherwise: BFGS relaxes the defect's forms to 0.015 eV/Å or for 150 steps, whichever comes first. A band starts with 5 to 9 images between its ends, and has springs of 1 eV/Å² and the improved tangent. FIRE moves it to 0.3 eV/Å or for 25 steps, and then, with its top image climbing and looser limits for the others, to 0.04 eV/Å or for 80 steps. A band that passes a resting place is split there. A top image that hasn't settled is then moved on its own, by BFGS. A hop is given up if its ends relax to other places, if over 0.12 eV/Å is left on its top image, or if an atom jumps over 2.2 Å between images. In a larger cell BFGS relaxes each form and saddle to 0.01 eV/Å or for 110 steps, with a saddle kept from moving along its band. Any band still running 120 minutes into the search is stopped, and so is any relaxation at 180 minutes.", "Fixed settings of DFT's correction of a hop: it takes up to 10 quasi-Newton steps, which start from the potential's force constants and move no atom over 0.2 Å. They end once the next is predicted to change the energy by under 0.02 eV, or 0.06 after the last that is allowed, and that change is added. A saddle whose first forces reach 0.15 eV/Å (rms) is also tested by a step off it, if any step is left. HSE06 takes its own such steps after the semilocal functional's, from that one's geometry and force constants wherever it has settled the cell.", "The remaining notes are on the crystal's structure and ground state.", "A real form can lie above another if it is made at high pressure or temperature. DFT can also misrank two forms, as r²SCAN puts rutile above anatase, and hcp Co above bcc.", "In a wide-gap oxide of Ti, V, Nb, Ta, Mo or W, the gap in r²SCAN is typically 0 to 15% below the measured edge of absorption, by our tests."], "caution": "Some of these results are doubtful; see the notes after them.", "structure": {"origin_choice": 2, "cell": {"a": 10.095}, "sites": [["Y", "16c", 0, 0, 0], ["Ti", "16d", 0.5, 0.5, 0.5], ["O", "8a", 0.125, 0.125, 0.125], ["O", "48f", 0.4204, 0.125, 0.125]], "relaxed_in": "r²SCAN", "starting_structure": "a measured one from the Crystallography Open Database"}, "values": {"barrier_eV": 0.2, "hops_calculated_in_DFT": [{"between": "the split form on O2/O2 and the split form on O2/O2", "atoms_move_by_Å": [2.61, 1.67, 1.57], "saddle_above_the_lowest_form_eV": 0.2}, {"between": "the split form on O2/O2 and O2", "atoms_move_by_Å": [2.61, 1.57], "saddle_above_the_lowest_form_eV": 0.2}], "energy_above_the_lowest_form_eV": {"the split form on O2/O2": 0.0, "O2": 0.03}, "neighbours_of_the_ion_that_moves_farthest": {"at_the_limiting_saddle": "1 Ti at 1.76 Å and 1 Y at 2.15 Å", "nearest_other_atom_there": "O at 2.56 Å", "nearest_Ti_there_had_they_not_moved": "1.68 Å", "nearest_Ti_when_it_is_on_its_lattice_site": "2 at 1.96 Å"}, "size_correction_in_the_barrier_eV": -0.02, "by_the_learned_potential_alone": {"barrier_eV": 0.34, "energies_along_the_limiting_hop_without_size_correction_eV": [0.02, 0.12, 0.18, 0.22, 0.36, 0.06, 0.01], "limiting_hop_bows_by_Å": 0.2}}, "ground_state": {"method": "r²SCAN", "program": "dft", "energy_above_hull_meV_per_atom": 9, "magnetic_order": "none"}, "notes_on_the_results": {"notes": ["As the potential relaxes it, without DFT, the vacancy is split, with one O between two empty sites, O2 and O2, that lie 2.92 Å apart (that O has 3 Ti at 1.87 to 2.13 Å and 5 O at 2.41 to 2.78 Å). It is 0.07 eV higher at O2 and 3.57 eV higher at O1.", "The path that was followed crosses the crystal in the (−1 1 1) plane. With other hops, which only the potential followed here and puts no higher than the limiting one, a path crosses the crystal in all three directions.", "For comparison, r²SCAN by the DFT code puts the limiting saddle 0.31 eV above the same form of the vacancy, with the same correction for the cell's size, where HSE06 has 0.20.", "On the vacancy as r²SCAN had relaxed it, HSE06 found forces of 0.10 eV/Å (rms), and took 1 step, which moved atoms by up to 0.04 Å. On the saddle as r²SCAN had relaxed it, HSE06 found forces of 0.11 eV/Å (rms), and took 1 step, which moved atoms by up to 0.14 Å.", "HSE06's barrier was sought only for the easiest path. In the semilocal functional, the easiest path takes 0.31 eV, and joining hops into one network in all three directions takes 0.31 eV, by a calculation that rests partly on structures which only the potential relaxed.", "In the supercell the potential has 0.36 eV for the saddle that limits its own easiest path, and on the same structures, with no atom moved, a second potential, PET-OMat, has 0.34 eV.", "The search follows a limited number of forms and hops, and can miss a lower path. Of 25 candidate hops, 12 were followed to a saddle, and 6 of those proved to be several hops in a row.", "The remaining notes are on the crystal's structure and ground state.", "The crystal lies 9 meV per atom above another structure of this formula, one built by analogy with a form of Nd₂Ti₂O₇, in space group P2_1."]}, "run_times": {"this_property": ["HSE06 single point, 9 runs: from 7 s (22 atoms, 16 k-points) to 58 s (87 atoms, 1 k-point, charged cell) on 16 vCPUs (AMD EPYC), summing to 6.7 min.", "r²SCAN single point, 9 runs: from 4 s (22 atoms, 16 k-points) to 28 s (87 atoms, 1 k-point, charged cell) on 4 vCPUs (AMD EPYC), summing to 3.3 min.", "The learned potential PET-MAD, relaxations and nudged elastic bands for a vacancy's hops (87 atoms, at least 12 paths, minima and saddles relaxed again with 175 atoms): 26 min on 16 vCPUs (AMD EPYC).", "The learned potential PET-MAD, finite-difference Hessian to precondition DFT's steps, 4 runs (87 atoms): 77 s to 2.6 min each on 4 vCPUs, summing to 9.0 min.", "Together these used 9.5 vCPU-hours."]}}